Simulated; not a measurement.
{"formula": "Cs2CoPd2Se4", "space_group": "Fmmm", "property": "refractive index and optical absorption", "method": {"name": "r²SCAN+rVV10 by independent particles, moved to HSE06's gap, without excitons, local fields, phonons or spin–orbit coupling", "program": "dft", "known_error": "We have no test on magnets, and in our tests on 54 other crystals with direct gaps over 1.2 eV, it missed the refractive index measured below the gap by 3% on average."}, "notes": ["HSE06 can open a false gap in a magnetic chalcogenide, pnictide or intermetallic compound of V, Cr, Fe, Co or Ni that is really a metal, or make a real gap far too wide: in one of our tests three times the measured one.", "The onsets share the error of HSE06's gap. In our tests on 44 magnetic insulators of 3d metals, HSE06 missed the measured gap, mostly an edge of absorption, by 0.7 eV on average, and was usually too wide.", "The remaining notes are on the crystal's structure and ground state.", "r²SCAN's large moments can open a gap in a chalcogenide or pnictide of Fe, Co or Ni that is really a metal, as FeSe is, though a real gap may also be over twice as wide.", "r²SCAN+rVV10 can choose the wrong magnetic order, or give one to a crystal that really has none."], "caution": "Some of these results are doubtful; see the notes after them.", "values": {"refractive_index_at_long_wavelengths": 2.59, "electronic_permittivity": 6.7, "refractive_index_at_589_nm": 3.2, "refractive_index_at_589_nm_by_polarisation": {"along a": 3.47, "along b": 3.25, "along c": 2.85}, "birefringence_at_long_wavelengths": 0.184, "birefringence_at_589_nm": 0.631, "abbe_number": null, "onset_of_direct_absorption_at_1_per_μm_eV": 2.11, "onset_above_band_gap_eV": 0.37, "onset_of_direct_absorption_at_10_per_μm_eV": 2.27, "direct_absorption_at_589_nm_per_μm": 0.91, "efficiency_of_an_ideal_solar_cell_0.5_μm_thick_by_direct_absorption_percent": 18.6}, "structure": {"cell": {"a": 6.517, "b": 10.671, "c": 14.445}, "sites": [["Cs", "8i", 0, 0, 0.3435], ["Co", "4a", 0, 0, 0], ["Pd", "8e", 0.25, 0.25, 0], ["Se", "16m", 0, 0.1614, 0.1106]], "relaxed_in": "r²SCAN+rVV10", "starting_structure": "a calculated one, made by putting other elements into a structure from the Materials Project or the Crystallography Open Database and relaxing it with the learned potential PET-OMat"}, "ground_state": {"method": "r²SCAN+rVV10", "program": "dft", "energy_above_hull_meV_per_atom": 30, "magnetic_order": "antiferromagnetic"}, "notes_on_the_results": {"notes": ["Every transition is moved up by 1.10 eV, which makes the least direct gap 1.88 eV, as in HSE06. The band gap in HSE06 is 1.74 eV, and without phonons nothing is absorbed between the two.", "The transition across r²SCAN+rVV10's least direct gap is forbidden or nearly so: its Kane energy 2|p|²/m is under 0.01 eV. The first transition at that point whose mean Kane energy is 1 eV or more lies 1.45 eV higher.", "Some polarisation reaches 1 per μm at 1.92 eV, and at 2.16 eV all of them do, a spread of 0.24 eV. By axis, it is first reached at 2.13 eV along a, 2.15 eV along b and 1.92 eV along c.", "Up to 9 eV, the mean ε₂, smoothed by 0.1 eV, has peaks of 4.6 at 2.5 eV, 8.9 at 3.6 eV, 6.1 at 6.0 eV and 5.2 at 7.0 eV.", "Light of 589 nm lies above the direct gap, so the index there is the real part of a complex one, which we haven't tested and which can change fast with the wavelength. The mean index rises by 0.2725 from 656 to 486 nm, for an Abbe number of 8.1, which doesn't count, since the crystal absorbs at or near those wavelengths.", "Sunlight (AM1.5G) offers 21.4 mA/cm² above the band gap of 1.74 eV, of which a film 500 nm thick on a mirror, with no reflection at its front, absorbs 14.1 by direct transitions. With only the radiative loss of a perfect absorber with that gap, a film's efficiency would be 18.6%. That is as uncertain as the absorption near the edge.", "The shift exceeds the gap that it corrects, so the strength of the absorption near the edge is uncertain. Where that absorption is strong, the index is uncertain too, even at long wavelengths. In a magnet one shift for all transitions is crude, and those within an ion's own shell, which colour many such crystals, are missing. Its magnetic order, with its orbitals, has less symmetry than the given structure, and so adds to any difference between polarisations. Domains, or warmth, would average that part out.", "The order of its spins splits polarisations that the given structure makes alike, so the spread of the onsets is unsure, and the birefringence may owe something to that order.", "The remaining notes are on the crystal's structure and ground state.", "In its magnetic order, a distortion strains the crystal by up to 1.1% and shifts atoms by up to 0.02 Å, which is averaged out in the structure that is given."]}, "run_times": {"this_property": ["HSE06 single point with band energies (36 atoms, 6 k-points, bands at 3 k-points, spin-polarised): 5.2 min on 32 vCPUs (Intel Xeon).", "r²SCAN+rVV10 single point with independent-particle optics (36 atoms, 64 k-points, 16-point k-mesh for the optics, 508 bands, k·p interpolation between the k-points, spin-polarised): 4.0 min on 16 vCPUs (AMD EPYC).", "r²SCAN+rVV10 single point with independent-particle optics, with its SCF unconverged (36 atoms, 64 k-points, 1 k-point for the optics, 115 empty bands, spin-polarised): 16 min on 16 vCPUs (AMD EPYC).", "r²SCAN+rVV10 single point with independent-particle optics (36 atoms, 64 k-points, 1 k-point for the optics, 115 empty bands, spin-polarised): 7.8 min on 16 vCPUs (AMD EPYC).", "Together these used 10 vCPU-hours."]}}